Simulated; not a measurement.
{"formula": "Ti2CuGa3", "space_group": "Fmmm", "property": "relaxed structure and formation energy", "method": {"name": "r²SCAN", "program": "dft", "known_error": "On alloys and other crystals with few anions or none in our tests, it missed measured formation enthalpies by 0.05 eV per atom and volumes by 1.5% on average. Its competing phases and elements may have used any of our builds. Put on one zero, their energies agreed within 0.13 meV per atom in nine of ten, but about one magnetic run in fifty ended in another state."}, "notes": ["A learned potential took the relaxation's first steps, and DFT finished it. No distortion of lower symmetry was looked for, except any that an order of spins or orbitals brings, so the crystal may be unstable against one.", "The hull is built from a list of measured and predicted phases of these elements, in the same method. Most of those were relaxed by a learned potential and then loosely by DFT, which in a few left the potential's cell as it was.", "In our tests the cohesive energies of 22 transition metals missed by 0.4 eV per atom on average, and a compound carries its elements' errors in proportion.", "The states at the Fermi level are averaged over about 0.1 eV.", "A label such as Ti1 counts that element's sites, in the structure's order.", "The formation energy is relative to ω-Ti (lower in r²SCAN than its usual form), fcc Cu and α-Ga."], "values": {"formation_energy_eV_per_atom": -0.413, "energy_above_hull_meV_per_atom": 29, "cohesive_energy_eV_per_atom": 4.04, "band_gap_eV": 0.0, "states_at_fermi_level_per_eV_per_atom": 0.33, "unenhanced_sommerfeld_coefficient_mJ_per_K2_per_mol_of_atoms": 0.77, "density_g_per_cm3": 6.87, "volume_Å3_per_atom": 14.84, "magnetic_order": "none", "dimensions_of_bonding": 3, "is_polar": false, "nearest_neighbours_Å": {"Cu–Ga": 2.36, "Ti–Ga": 2.8}, "neighbours": {"Ti1": "8 Ga (4 at 2.80 and 4 at 2.81 Å), 4 Cu at 2.83 Å and 2 Ti at 2.94 Å", "Ti2": "10 Ga (4 at 2.81, 4 at 2.86 and 2 at 2.87 Å), 2 Cu at 2.84 Å and 2 Ti at 2.90 and 2.97 Å", "Cu": "5 Ga (3 at 2.36 and 2 at 2.94 Å) and 6 Ti (4 at 2.83 and 2 at 2.84 Å)", "Ga1": "3 Cu (1 at 2.36 and 2 at 2.94 Å), 2 Ga at 2.47 Å and 6 Ti (4 at 2.80 and 2 at 2.87 Å)", "Ga2": "1 Cu at 2.36 Å, 4 Ga (2 at 2.47 and 2 at 2.94 Å) and 6 Ti (4 at 2.81 and 2 at 2.86 Å)"}, "shortest_distances_of_other_pairs_Å": {"Cu–Cu": 3.81}, "lowest_mixture_of_other_formulas": [{"formula": "TiCuGa2", "space_group": "P4/mmm", "share_of_atoms": 0.667, "formation_energy_eV_per_atom": -0.4, "structure_is_from": "OQMD"}, {"formula": "TiGa", "space_group": "P4/mmm", "share_of_atoms": 0.333, "formation_energy_eV_per_atom": -0.527, "structure_is_from": "the Materials Project"}], "energy_above_that_mixture_meV_per_atom": 29}, "structure": {"cell": {"a": 5.878, "b": 8.357, "c": 14.503}, "sites": [["Ti", "8f", 0.25, 0.25, 0.25], ["Ti", "8g", 0.247, 0, 0], ["Cu", "8i", 0, 0, 0.3335], ["Ga", "8i", 0, 0, 0.1705], ["Ga", "16m", 0, 0.2442, 0.4148]], "relaxed_in": "r²SCAN", "before_relaxation": {"source": "a calculated one from the Alexandria database", "space_group": "Fmmm", "cell": {"a": 5.906, "b": 8.45, "c": 14.674}, "sites": [["Ti", "8f", 0.25, 0.25, 0.25], ["Ti", "8g", 0.2464, 0, 0], ["Cu", "8i", 0, 0, 0.3336], ["Ga", "8i", 0, 0, 0.1708], ["Ga", "16m", 0, 0.2441, 0.4148]]}}, "notes_on_the_results": {"notes": ["Another structure of this formula, one built by analogy with a form of Hf₂CuGa₃, in space group Cm, lies 2 meV per atom below the crystal, which counts as a tie, and has nearly the same volume.", "No lower state came from starting with parallel or opposed spins."]}, "run_times": {"relaxation_and_ground_state": ["The learned potential PET-MAD, first guess at the structure, which DFT may not use (12 atoms): 15 s on 4 vCPUs (AMD EPYC).", "r²SCAN single point, 10 runs (12 atoms): from 6 s (189 k-points, light settings) to 36 s (189 k-points, spin-polarised, light settings) on 4 vCPUs (AMD EPYC), summing to 3.0 min.", "r²SCAN single point, 2 runs (spin-polarised, light settings): 11 s (12 atoms, 189 k-points) and 13 s (24 atoms, 96 k-points) on 16 vCPUs (AMD EPYC).", "r²SCAN relaxation (12 atoms, 240 k-points, 5 steps): 9 s on 16 vCPUs (Intel Xeon).", "r²SCAN single point with band energies (12 atoms, 240 k-points, bands at 206 k-points): 25 s on 16 vCPUs (Intel Xeon).", "Together these used 28 vCPU-minutes."]}}